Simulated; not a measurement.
{"formula": "NaHg2Cl5", "space_group": "P1", "property": "refractive index and optical absorption", "method": {"name": "r²SCAN+rVV10 by independent particles, moved to HSE06's gap, without excitons, local fields, phonons or spin–orbit coupling", "program": "dft", "known_error": "In our tests on 54 crystals with direct gaps over 1.2 eV, it missed the refractive index measured below the gap by 3% on average, while Abbe numbers were about a quarter too high, and absorption near the edge was often only half the measured."}, "notes": ["If p, d or f levels of Hg form a band edge, spin–orbit coupling mixes them, which can brighten a weak or forbidden transition, though not one that parity forbids, and can shrink the spread between polarisations.", "The onsets share the error of HSE06's gap. In our tests on 150 semiconductors to which it gave 1 to 4 eV, HSE06 missed the measured gap by 0.3 eV on average, and was up to about 1 eV too narrow in ionic ones.", "The remaining notes are on the crystal's structure and ground state.", "The gap of a halide in r²SCAN+rVV10 is typically 25 to 35% too narrow, by our tests."], "caution": "The crystal's structure or ground state is in some doubt; see the notes after the results.", "values": {"refractive_index_at_long_wavelengths": 1.82, "electronic_permittivity": 3.32, "refractive_index_at_589_nm": 1.86, "refractive_index_at_589_nm_by_polarisation": {"at 39° from c": 1.77, "at 29° from a": 1.82, "at 50° from b": 1.99}, "birefringence_at_long_wavelengths": 0.202, "birefringence_at_589_nm": 0.223, "abbe_number": 27, "onset_of_direct_absorption_at_1_per_μm_eV": 4.24, "onset_above_band_gap_eV": 0.8, "onset_of_direct_absorption_at_10_per_μm_eV": 4.78, "direct_absorption_at_589_nm_per_μm": 0, "efficiency_of_an_ideal_solar_cell_0.5_μm_thick_by_direct_absorption_percent": 0.0}, "structure": {"cell": {"a": 6.782, "b": 5.707, "c": 6.788, "alpha": 64.69, "beta": 82.36, "gamma": 69}, "sites": [["Na", "1a", 0, 0, 0], ["Hg", "1a", 0.1689, 0.2038, 0.4085], ["Hg", "1a", 0.6185, 0.6451, 0.4089], ["Cl", "1a", -0.034, 0.4698, 0.0698], ["Cl", "1a", 0.1983, 0.6837, 0.3895], ["Cl", "1a", 0.3534, 0.9002, 0.7494], ["Cl", "1a", 0.5751, 1.1019, 0.1717], ["Cl", "1a", 0.7626, 0.1789, 0.634]], "relaxed_in": "r²SCAN+rVV10", "starting_structure": "a calculated one from the Alexandria database"}, "ground_state": {"method": "r²SCAN+rVV10", "program": "dft", "energy_above_hull_meV_per_atom": 60, "magnetic_order": "none"}, "notes_on_the_results": {"notes": ["Every transition is moved up by 0.95 eV, which makes the least direct gap 4.16 eV, as in HSE06. The band gap in HSE06 is 3.44 eV, and without phonons nothing is absorbed between the two.", "The transition across r²SCAN+rVV10's least direct gap, at Γ, is weak: its Kane energy 2|p|²/m is 0.59 eV, as a mean over polarisations. The first transition at that point whose mean Kane energy is 1 eV or more lies 0.67 eV higher.", "Some polarisation reaches 1 per μm at 4.17 eV, and at 4.48 eV all of them do, a spread of 0.31 eV. The first polarisation lies at 30° from a and the last at 38° from c, 89° apart.", "Up to 11 eV, the mean ε₂, smoothed by 0.1 eV, has peaks of 2.3 at 5.1 eV, 4.8 at 7.4 eV and 3.8 at 8.7 eV.", "The remaining notes are on the crystal's structure and ground state.", "The crystal's relaxation moved far from the starting structure.", "The crystal's strongest bonds, judged by their lengths, formed layers before its relaxation, and now form a three-dimensional network."]}, "run_times": {"this_property": ["HSE06 single point with band energies (8 atoms, 48 k-points, bands at 4 k-points): 45 s on 16 vCPUs (Intel Xeon).", "r²SCAN+rVV10 single point with independent-particle optics (8 atoms, 80 k-points, 82 bands, k·p interpolation between the k-points): 86 s on 4 vCPUs (Intel Xeon).", "r²SCAN+rVV10 single point with independent-particle optics (8 atoms, 80 k-points, 1 k-point for the optics, 18 empty bands): 56 s on 4 vCPUs (Intel Xeon).", "Together these used 21 vCPU-minutes."]}}